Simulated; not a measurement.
{"property": "migration barrier of a dopant or an impurity", "host": "Ir", "host_structure": "fcc", "guest": "Cr", "defect": "Cr on a site of Ir, paired with a vacancy of Ir", "definition": "The highest point of the lowest path that was found on which the guest can travel without end in at least one direction, counted from the defect's lowest form (a form is a relaxed local minimum). As for diffusion in equilibrium, the path needn't pass through that form, though a guest that starts there has to get out of it first. Only paths on which the vacancy stays within 3.9 Å of the guest's site count, so the path has any way that the vacancy needs round the guest as well as their exchange. It leaves out the energy to form the vacancy.", "method": "Plane-wave PAW DFT in our DFT code, on the host's r²SCAN lattice, with the supercell fixed and all atoms free. Forms were relaxed from many starts and joined by climbing-image elastic bands, in r²SCAN at 420 eV, in 108 sites with 2×2×2 k-points. In all it took 8 relaxations and 9 bands in r²SCAN. r²SCAN's barrier is from single points on the deciding structures, at 520 eV with 4×4×4 k-points. The moments were free, from one start in which none was reversed. There is no zero-point, thermal, spin–orbit or added dispersion term.", "known_errors": "r²SCAN missed 10 measured activation energies of solutes in Cu and Al by 0.23 eV on average (at worst 0.56 too low). No other host was checked. The search can miss a lower form or path. A second one, with other random starts and twice the effort, moved 3 of 97 barriers by over 0.1 eV. VASP, on the same structures, came within 0.02 eV of 18 r²SCAN barriers of closed-shell defects in hosts with a gap, on average, and 0.11 at worst.", "migration_barrier_eV": {"r2SCAN": 2.49}, "r2SCAN_barrier_is_for_travel": "in all three dimensions", "highest_hop_in_which_the_guest_moves": {"top_over_the_lowest_form_eV": {"r2SCAN": 1.58}, "top_over_its_own_lower_end_in_r2SCAN_as_relaxed_eV": 1.64}, "diffusion_by_thermal_vacancies": {"about": "The activation energy is the formation energy, less the binding (positive if they attract), plus the migration barrier, all in r²SCAN.", "r2SCAN_vacancy_formation_eV": 1.58, "r2SCAN_binding_of_the_lowest_pair_eV": -0.18, "r2SCAN_activation_energy_eV": 4.25}, "directions": {"about": "These are r²SCAN's as relaxed, and those by extent count from form A. Directions and planes are in the conventional cell, and stand for their equivalents, which together may span more dimensions than one path does. All but the lowest had a lighter search, and so are upper bounds.", "r2SCAN_barriers_by_extent_of_travel_eV": {"in all three dimensions": 2.61}}, "path": {"about": "Structures and energies here are r²SCAN's as relaxed, before the final single points, and energies count from form A. A letter stands for all of a form's copies by symmetry, and a hop may be taken either way. Up to five of the lowest forms are listed, with those on the path. Other atoms than those named may lie well off their sites.", "forms": {"A": {"r2SCAN_energy_eV": 0.0, "is": "Cr on a site of Ir, with a site of Ir empty 3.8 Å from its own. Nearest to the guest are 12 Ir at 2.68 to 2.72 Å."}, "B": {"r2SCAN_energy_eV": 0.02, "is": "Cr on a site of Ir, with a site of Ir empty 2.7 Å from its own. Nearest to the guest are 11 Ir at 2.67 to 2.75 Å."}}, "hops": [{"hop": 1, "between": ["B", "B"], "largest_moves": "Ir by 2.6 Å", "r2SCAN_energies_along_it_eV": [0.02, 0.53, 2.06, 2.61, 2.26, 1.32, 0.53, 0.02], "is_the_highest": true}, {"hop": 2, "between": ["B", "B"], "largest_moves": "Cr by 2.6 Å", "r2SCAN_energies_along_it_eV": [0.02, 0.53, 1.34, 1.66, 1.34, 0.53, 0.02]}], "a_sequence_of_hops_that_repeats": [1, 2], "at_the_highest_saddle": "Nearest to the guest are 11 Ir at 2.37 to 2.83 Å.", "r2SCAN_top_of_the_lowest_path_found_that_passes_through_A_as_relaxed_eV": 2.83}, "r2SCAN_as_relaxed_by_sites_in_the_supercell_eV": {"108": 2.61}, "structures": {"about": "The cells are the host's r²SCAN ones. The atoms are those within 4.5 Å of the guest, in Å from it, as r²SCAN relaxed them. The saddle needn't lie beside the lowest form.", "space_group": "Fm-3m (225)", "conventional_cell_ang": [[3.844, 0.0, 0.0], [0.0, 3.844, 0.0], [0.0, 0.0, 3.844]], "supercell_ang": [[0.0, 0.0, 11.533], [11.533, 0.0, 0.0], [0.0, 11.533, 0.0]], "lowest_form": ["Cr 0.00 0.00 0.00", "Ir -1.90 0.00 1.89", "Ir -1.90 1.89 0.00", "Ir -1.90 0.00 -1.89", "Ir -1.90 -1.89 0.00", "Ir 0.02 1.90 1.90", "Ir 0.02 -1.90 1.90", "Ir 0.02 1.90 -1.90", "Ir 0.02 -1.90 -1.90", "Ir 1.93 1.91 0.00", "Ir 1.93 0.00 1.91", "Ir 1.93 0.00 -1.91", "Ir 1.93 -1.91 0.00", "Ir 0.01 0.00 3.83", "Ir 0.01 3.83 0.00", "Ir 0.01 -3.83 0.00", "Ir 0.01 0.00 -3.83", "Ir 3.88 0.00 0.00"], "highest_saddle": ["Cr 0.00 0.00 0.00", "Ir 0.91 1.99 0.91", "Ir -1.87 -1.76 0.04", "Ir 0.04 -1.76 -1.87", "Ir 1.96 -1.74 0.03", "Ir 0.03 -1.74 1.96", "Ir -1.86 0.16 -1.86", "Ir -1.86 0.17 1.97", "Ir 1.97 0.17 -1.86", "Ir -1.75 2.07 0.11", "Ir 0.11 2.07 -1.75", "Ir 2.00 0.06 2.00", "Ir 0.04 -3.68 0.04", "Ir 0.05 0.18 -3.78", "Ir -3.78 0.18 0.05", "Ir 0.03 0.17 3.88", "Ir 3.88 0.17 0.03", "Ir 0.01 4.13 0.01"]}, "warnings_in_any_run_including_those_set_aside": {"cutoff_below_recommended": "The cutoff of 420 eV is below the recommended 500 eV.", "neb_electronic_states": "The barrier may be based on energies from two different electronic states."}, "run_times": ["a stretch of the search, which is many r²SCAN relaxations and elastic bands, in our DFT code, 2 runs (107 atoms): 4,282 to 6,196 s each on 32 vCPUs (AMD EPYC).", "r²SCAN single point, at the higher cutoff and on the finer mesh, in our DFT code, 4 runs (107 atoms): 618 to 896 s each on 16 vCPUs (AMD EPYC).", "r²SCAN single point, at the higher cutoff and on the finer mesh, in our DFT code, 4 runs (107 atoms): 540 to 629 s each on 32 vCPUs (AMD EPYC).", "r²SCAN relaxation and single point of a cell without the pair, in our DFT code, 3 runs (107 to 108 atoms): 458 to 1,131 s each on 16 vCPUs (AMD EPYC).", "r²SCAN relaxation and single point of a cell without the pair, in our DFT code (108 atoms): 685 s on 32 vCPUs (AMD EPYC)."]}